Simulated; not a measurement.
{"formula": "C28H10F10", "space_group": "P-1", "property": "orbital make-up of the electronic states", "method": {"name": "r²SCAN+rVV10, with Löwdin's projections of the states", "program": "our DFT code", "known_error": "In our tests on 61 crystals, our DFT code and VASP agreed within 0.05 eV on a centre and 1 point on a share nine times in ten, but another choice of orbitals often changes a share by 10 to 60% of itself, and typically moves a centre by 0.1 eV, or by 0.3 for an early metal's d and 0.7 for a metal's p."}, "notes": ["Our DFT code projects the states on free atoms' orbitals, made orthogonal by Löwdin's method, and our own script averages over energy, so counts and shares are approximate.", "A shell's centre is the mean energy of the middle 80% of its filled states, over all its element's atoms, and its marks are the means around their 10% and 90% points. Its count includes its share of the bonds, so a formally empty shell has one too.", "Energies are from the valence-band top, and states are counted down to −12 eV. A shell may have gaps between its marks, so its centre is a mean and needn't be a level. Weight in a distant band can pull a mark far out, and the centre too.", "The shares of the highest filled and the lowest empty state are means over any states that are degenerate with them. Those within 0.3 eV can differ, since a flatter band nearby can outweigh that state.", "The rest of the states lies in shells that aren't named, such as most elements' outer s, or in no orbital, as between the atoms.", "The remaining notes are on the crystal's structure and ground state.", "In a crystal of molecules, the gap in r²SCAN+rVV10 was typically 35 to 45% narrower than by G₀W₀ in our tests."], "caution": "Some of these results are doubtful; see the notes after them.", "values": {"filled_shells": {"C 2p": {"electrons_per_atom": 2.6, "centre_eV": -5.24, "lower_mark_eV": -10.0, "upper_mark_eV": -1.1}, "H 1s": {"electrons_per_atom": 0.7, "centre_eV": -5.93, "lower_mark_eV": -10.1, "upper_mark_eV": -3.3}, "F 2p": {"electrons_per_atom": 5.1, "centre_eV": -6.87, "lower_mark_eV": -9.9, "upper_mark_eV": -4.2}}, "shares_within_0.3_eV_of_the_valence_band_top_percent": {"C 2p": 98, "F 2p": 2, "the rest": 1}, "shares_within_0.3_eV_of_the_conduction_band_bottom_percent": {"C 2p": 91, "F 2p": 7, "the rest": 3}, "shares_of_the_highest_filled_state_percent": {"C 2p": 97, "F 2p": 2, "the rest": 1}, "shares_of_the_lowest_empty_state_percent": {"C 2p": 91, "F 2p": 6, "the rest": 3}}, "structure": {"cell": {"a": 5.948, "b": 7.314, "c": 12.441, "alpha": 85.68, "beta": 84.62, "gamma": 85.02}, "sites": [["C", "2i", 0.0226, 0.0127, 0.0451], ["C", "2i", 0.0221, 0.5129, 0.0453], ["C", "2i", 0.0598, 0.3722, 0.6676], ["C", "2i", 0.0564, 0.854, 0.6711], ["C", "2i", 0.0686, 0.0385, 0.1511], ["C", "2i", 0.0688, 0.5373, 0.1523], ["C", "2i", 0.0946, 0.8744, 0.7771], ["C", "2i", 0.1021, 0.388, 0.774], ["C", "2i", 0.1507, 0.0812, 0.3659], ["C", "2i", 0.1528, 0.5711, 0.3671], ["C", "2i", 0.2757, 0.9743, 0.191], ["C", "2i", 0.2837, 0.4829, 0.1875], ["C", "2i", 0.316, 0.9938, 0.2971], ["C", "2i", 0.324, 0.4995, 0.2942], ["H", "2i", 0.1932, 0.3157, 0.6113], ["H", "2i", 0.1847, 0.5836, 0.4505], ["H", "2i", 0.2666, 0.3434, 0.8016], ["H", "2i", 0.4162, 0.4271, 0.1305], ["H", "2i", 0.4896, 0.4551, 0.3208], ["F", "2i", 0.2163, 0.7724, 0.6045], ["F", "2i", 0.1914, 0.1038, 0.4671], ["F", "2i", 0.2931, 0.8088, 0.8114], ["F", "2i", 0.4375, 0.8917, 0.1264], ["F", "2i", 0.4877, 0.0716, 0.6657]], "relaxed_in": "r²SCAN+rVV10", "starting_structure": "a measured one from the Crystallography Open Database"}, "ground_state": {"method": "r²SCAN+rVV10", "program": "our DFT code", "energy_above_hull_meV_per_atom": 416, "magnetic_order": "none"}, "notes_on_the_results": {"notes": ["What a shell has below the lowest energy that is counted, as in the 2s bands of N, O and F, is left out, so its count can be short. That limit may run through a band here, so the marks and centres of H 1s may depend on it.", "The remaining notes are on the crystal's structure and ground state.", "Its volume ends 6% smaller than in the measured structure from which it began. The calculation leaves out thermal and zero-point expansion."]}, "run_times": {"this_property": ["Our DFT code, r²SCAN+rVV10 single point with density of states (48 atoms, 60 k-points, 400-point k-mesh for the density of states): 1.9 min on 16 vCPUs (AMD EPYC)."]}}